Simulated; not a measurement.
{"formula": "GaSnS2", "space_group": "I4/mcm", "property": "Bader charges", "method": {"name": "r²SCAN, with Bader's analysis of the density", "program": "our DFT code", "known_error": "In our tests on over 100 crystals, our DFT code's and VASP's mean charges of an element differed by 0.01 e in the median, and by about 0.3 e at most, in perchlorates, where our DFT code's match a calculation with all the electrons."}, "notes": ["A Bader charge is not an oxidation state: in a salt it's usually smaller, and in an alloy it also counts how the atoms share the space.", "Our own script averages the atoms' charges, and gives any maximum of the density on a bond between two like atoms of a non-metal or metalloid to those atoms.", "Electrons between the atoms, as in an electride, count as an atom's unless the density has a maximum there.", "The values leave out spin–orbit coupling."], "structure": {"cell": {"a": 7.84, "c": 6.265}, "sites": [["Ga", "4b", 0, 0.5, 0.25], ["Sn", "4c", 0, 0, 0], ["S", "8h", 0.1539, 0.6539, 0]], "relaxed_in": "r²SCAN", "starting_structure": "a calculated one from the Alexandria database"}, "values": {"mean_charges_e": {"Ga": 1.28, "Sn": 0.63, "S": -0.95}, "mean_basin_volumes_Å3": {"Ga": 13.0, "Sn": 27.0, "S": 28.2}}, "ground_state": {"method": "r²SCAN", "program": "our DFT code", "energy_above_hull_meV_per_atom": 116, "magnetic_order": "none"}, "run_times": {"this_property": ["Our DFT code, r²SCAN single point with Bader charges (8 atoms, 8×8×8 k-mesh): 16 s on 4 vCPUs (AMD EPYC)."]}}